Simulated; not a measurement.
{"formula": "Cu2PaF8", "space_group": "Fmm2", "property": "a calculation that gave no result", "of": {"calculation": "a fit to the energies of spin orders", "settings": {"transition": "Curie"}}, "method": {"name": "a fit to the energies of spin orders, for the crystal as relaxed in r²SCAN+U (U = 3 eV on Cu)", "program": "The DFT code for the ground state"}, "notes": ["The remaining notes are on the crystal's structure and ground state.", "Few compounds of Pa have been made, so a missing competing phase is likelier than usual.", "In our tests on five chlorides and bromides, the gap in r²SCAN with a U was up to 1.5 eV too narrow. We have tested no fluoride, whose gap may be several eV too narrow.", "r²SCAN+U can choose the wrong magnetic order, or give one to a crystal that really has none.", "With a U, an order of the d orbitals can distort a crystal far more than it really does."], "caution": "The crystal's structure or ground state is in some doubt; see the notes after the results.", "structure": {"cell": {"a": 6.919, "b": 7.538, "c": 10.898}, "sites": [["Cu", "4a", 0, 0, 0], ["Cu", "4a", 0, 0, 0.3578], ["Pa", "4a", 0, 0, 0.6722], ["F", "8c", 0, 0.1803, 0.8285], ["F", "8c", 0, 0.2425, 0.092], ["F", "8d", 0.1965, 0, 0.4886], ["F", "8d", 0.1984, 0, 0.2278]], "relaxed_in": "r²SCAN+U (U = 3 eV on Cu)", "starting_structure": "a calculated one from the Open Quantum Materials Database"}, "ground_state": {"method": "r²SCAN+U", "program": "dft", "energy_above_hull_meV_per_atom": 32, "magnetic_order": "ferromagnetic", "kind_of_order_is_decided_in_this_method": false}, "notes_on_the_results": {"notes": ["The calculation in r²SCAN+U (U = 3 eV on Cu) gave no ordering temperature. The couplings were to be fitted to the energies of collinear orders. 12 runs were made, in cells of up to 44 atoms, of which 7 are left out, for moments that changed their sizes or directions. The k-meshes have 72 to 144 points. That leaves too few to fix the couplings, so there are no values. Spins that turn over or change size with their order don't follow a Heisenberg model.", "The remaining notes are on the crystal's structure and ground state.", "The crystal's relaxation began in space group I-4 with 11 atoms in the primitive cell, and didn't keep that symmetry.", "The lowest calculated mixture of competing phases rests on the fitted energy of Cu, with which that metal's compounds are usually off by 0.1 eV for each of its atoms, and seldom by over 0.3. Alloys and other metal-rich compounds of Cu are left out in r²SCAN+U, and one of them might lower the mixture.", "The magnetic order is undecided, since the lowest states are too close to rank with confidence."]}, "run_times": {"this_calculation": ["r²SCAN+U single point, 12 runs (spin-polarised): from 67 s to 8.8 min (both of those: 22 atoms, 144 k-points) on 16 vCPUs, summing to 45 min."]}}